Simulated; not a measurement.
{"formula": "Pb3Ti2O7", "space_group": "I4/mmm", "property": "relaxed structure and formation energy", "method": {"name": "r²SCAN", "program": "dft", "known_error": "On oxides and halides in our tests, it missed measured formation enthalpies by 0.07 eV per atom and volumes by 1% on average. Its competing phases and elements may have used any of our builds. Put on one zero, their energies agreed within 0.13 meV per atom in nine of ten, but about one magnetic run in fifty ended in another state."}, "notes": ["A learned potential took the relaxation's first steps, and DFT finished it. No distortion of lower symmetry was looked for, except any that an order of spins or orbitals brings, so the crystal may be unstable against one.", "The values with spin–orbit coupling rest on a further run, with no atom moved. All the others leave it out. In our tests on four compounds of Pb, formation energies lay 0.12 eV per atom below measured enthalpies on average without the coupling, and 0.03 below with it.", "The hull is built from a list of measured and predicted phases of these elements, in the same method. Most of those were relaxed by a learned potential and then loosely by DFT, which in a few left the potential's cell as it was.", "In our tests the cohesive energies of 22 transition metals missed by 0.4 eV per atom on average, and a compound carries its elements' errors in proportion.", "Without spin–orbit coupling, which lowers free atoms of Tl, Pb, Bi and Po, the cohesive energy is too high.", "A label such as Pb1 counts that element's sites, in the structure's order.", "The formation energy is relative to fcc Pb, ω-Ti (lower in r²SCAN than its usual form) and O₂ molecules.", "Our list of phases has no other structure of this formula, so none was compared.", "The gap in r²SCAN is typically 20 to 30% too narrow, by our tests."], "structure": {"cell": {"a": 3.923, "c": 20.747}, "sites": [["Pb", "2a", 0, 0, 0], ["Pb", "4e", 0, 0, 0.1857], ["Ti", "4e", 0, 0, 0.4034], ["O", "2b", 0, 0, 0.5], ["O", "4e", 0, 0, 0.3096], ["O", "8g", 0, 0.5, 0.0958]], "relaxed_in": "r²SCAN", "before_relaxation": {"source": "a calculated one from the Alexandria database", "space_group": "I4/mmm", "cell": {"a": 3.96, "c": 20.924}, "sites": [["Pb", "2a", 0, 0, 0], ["Pb", "4e", 0, 0, 0.1857], ["Ti", "4e", 0, 0, 0.4033], ["O", "2b", 0, 0, 0.5], ["O", "4e", 0, 0, 0.3093], ["O", "8g", 0, 0.5, 0.0958]]}}, "values": {"formation_energy_eV_per_atom": -2.261, "energy_above_hull_meV_per_atom": 67, "cohesive_energy_eV_per_atom": 5.4, "band_gap_eV": 1.82, "gap_is_direct": false, "least_direct_gap_eV": 2.2, "density_g_per_cm3": 8.63, "volume_Å3_per_atom": 13.3, "magnetic_order": "none", "formation_energy_with_spin_orbit_eV_per_atom": -2.177, "band_gap_with_spin_orbit_eV": 1.8, "least_direct_gap_with_spin_orbit_eV": 2.18, "dimensions_of_bonding": 3, "is_polar": false, "nearest_neighbours_Å": {"Ti–O": 1.94, "Pb–O": 2.57}, "neighbours": {"Pb1": "12 O (4 at 2.77 and 8 at 2.79 Å) [PbO₁₂ cuboctahedron]", "Pb2": "9 O (1 at 2.57, 4 at 2.71 and 4 at 2.78 Å)", "Ti": "6 O (1 at 1.94, 4 at 1.96 and 1 at 2.01 Å) [TiO₆ octahedron]", "O1": "2 Ti at 2.01 Å (180° apart) and 4 Pb at 2.77 Å", "O2": "1 Ti at 1.94 Å and 5 Pb (1 at 2.57 and 4 at 2.78 Å)", "O3": "2 Ti at 1.96 Å (179° apart) and 4 Pb (2 at 2.71 and 2 at 2.79 Å)"}, "shortest_distances_of_other_pairs_Å": {"Pb–Ti": 3.33, "Pb–Pb": 3.85, "Ti–Ti": 3.92}, "lowest_mixture_of_other_formulas": [{"formula": "PbTiO3", "space_group": "P4mm", "share_of_atoms": 0.833, "formation_energy_eV_per_atom": -2.544, "structure_is_from": "the Materials Project"}, {"formula": "PbO", "space_group": "P4/nmm", "share_of_atoms": 0.167, "formation_energy_eV_per_atom": -1.248, "structure_is_from": "the Materials Project"}], "energy_above_that_mixture_meV_per_atom": 67}, "notes_on_the_results": {"notes": ["Through its 12 O, Pb1 shares faces with 6 Pb and 8 Ti, and corners with 12 Pb. Through its 9 O, Pb2 shares faces with 5 Pb and 4 Ti, edges with 4 Pb, and corners with 8 Pb and 1 Ti. Through its 6 O, Ti shares faces with 8 Pb, and corners with 1 Pb and 5 Ti (Ti–O–Ti 179 to 180°).", "No moments survive from a start with parallel spins.", "The band gap is indirect, from the zone-boundary point k = (0.5, 0, 0.5) to the zone-boundary point k = (0, 0, 1). The least direct gap lies at a point near k = (0, 0, 0.28). Here k is in the reciprocal axes of the conventional cell."]}, "run_times": {"relaxation_and_ground_state": ["The learned potential PET-MAD, first guess at the structure, which DFT may not use (12 atoms): 12 s on 4 vCPUs (Intel Xeon).", "r²SCAN single point, 2 runs (12 atoms): 7 s (64 k-points, spin-polarised) and 8 s (49 k-points) on 4 vCPUs.", "r²SCAN relaxation (12 atoms, 64 k-points, 7 steps): 9 s on 4 vCPUs (Intel Xeon 6975P-C).", "r²SCAN relaxation (12 atoms, 256 k-points, 3 steps): 24 s on 16 vCPUs (Intel Xeon).", "r²SCAN single point with band energies, 3 runs (12 atoms, 64 k-points): from 4 s (bands at 5 k-points) to 13 s (bands at 57 k-points) on 4 vCPUs, summing to 25 s.", "r²SCAN+SOC single point with band energies (12 atoms, 49 k-points, bands at 9 k-points): 9 s on 4 vCPUs (AMD EPYC 9R45).", "Together these used 11 vCPU-minutes."]}}